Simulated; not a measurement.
{"formula": "LiTa3Ir4Sb4", "space_group": "I-42m", "property": "band gap", "method": {"name": "HSE06, without phonons or spin–orbit coupling, but for the values that name the coupling", "program": "dft", "known_error": "In our tests on nine compounds of Pd, Pt or Ir without moments, none an oxide, fluoride or chloride, HSE06 missed the measured gap by 0.3 eV on average, either way."}, "notes": ["In our tests on eight semiconductors of Ru or Ir, HSE06's gaps were 0.3 eV wider than measured on average, and r²SCAN's were the nearer in six.", "The change that spin–orbit coupling makes to the gap is from HSE06 made self-consistent with it.", "Coordinates of k are in the reciprocal axes of the conventional cell."], "structure": {"cell": {"a": 6.209, "c": 12.307}, "sites": [["Li", "2a", 0, 0, 0], ["Ta", "2b", 0, 0, 0.5], ["Ta", "4d", 0, 0.5, 0.25], ["Ir", "8i", 0.2335, 0.2335, 0.3684], ["Sb", "4c", 0, 0.5, 0], ["Sb", "4e", 0, 0, 0.2357]], "relaxed_in": "r²SCAN", "starting_structure": "a calculated one from the Open Quantum Materials Database"}, "values": {"band_gap_eV": 1.31, "gap_type": "indirect", "valence_top_at": "zone-boundary point k = (0.5, 0.5, 0)", "conduction_bottom_at": "zone-boundary point k = (0, 0, 1)", "least_direct_gap_eV": 1.82, "least_direct_gap_at": "Γ", "band_gap_with_spin_orbit_eV": 1.25, "least_direct_gap_with_spin_orbit_eV": 1.71}, "ground_state": {"method": "r²SCAN", "program": "dft", "energy_above_hull_meV_per_atom": 0, "band_gap_eV": 0.91, "band_gap_with_spin_orbit_eV": 0.85, "magnetic_order": "none"}, "run_times": {"this_property": ["HSE06 single point with band energies (12 atoms, 75 k-points, bands at 3 k-points): 57 s on 16 vCPUs (Intel Xeon).", "HSE06 single point (12 atoms, 16 k-points): 15 s on 16 vCPUs (Intel Xeon).", "HSE06+SOC single point (12 atoms, 16 k-points): 86 s on 16 vCPUs (Intel Xeon).", "Together these used 42 vCPU-minutes."]}}